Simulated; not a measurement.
{"formula": "TbRuGa3", "space_group": "Pm-3m", "property": "Mössbauer parameters", "of": {"nucleus": "99Ru"}, "method": {"name": "r²SCAN", "program": "our DFT code", "known_error": "In our tests its isomer shifts missed 11 measured ones by 0.06 mm/s on average, of a range of 1.9."}, "notes": ["The parameters are for atoms at rest. Velocities are for the γ ray of 89.4 keV. The coupling is eQVzz, for the excited level's tabulated quadrupole moment Q of +231 mb (Stone, IAEA, INDC(NDS)-0833, 2021).", "The isomer shift is against Ru metal, from the density at the nucleus by a straight line that is fitted to the measured shifts of 11 sites. Four of those are complex ions, which we calculated in salts of our own choice. We haven't compared this nucleus's calculated couplings with measured ones. Any hyperfine field from the 4f moments of Tb is left out.", "The remaining notes are on the crystal's structure and ground state.", "Tb is calculated as trivalent, with its 4f electrons held in the core, so their moment and levels are left out. Its PAW file is pslibrary's, regenerated with an added f projector that was set by agreement with VASP."], "structure": {"cell": {"a": 6.39}, "sites": [["Tb", "3c", 0, 0.5, 0.5], ["Ru", "3d", 0.5, 0, 0], ["Ga", "1b", 0.5, 0.5, 0.5], ["Ga", "8g", 0.2093, 0.2093, 0.2093]], "relaxed_in": "r²SCAN", "starting_structure": "a calculated one from the Materials Project"}, "values": {"sites": {"Ru": {"isomer_shift_mm_per_s": -0.42, "quadrupole_coupling_mm_per_s": 0.23, "Vzz_1e21_V_per_m2": 3.03, "asymmetry": 0, "Vzz_axis": "along ⟨100⟩"}}}, "ground_state": {"method": "r²SCAN", "program": "our DFT code", "energy_above_hull_meV_per_atom": 10, "magnetic_order_without_4f_moments": "none"}, "notes_on_the_results": {"notes": ["By Löwdin's projections, Ru's d orbitals hold 7.47 electrons, and dxy + dx²−y² − (dxz + dyz)/2 − dz² is +0.10, with z along the axis of Vzz. These counts move charge from anions to cations, so they compare only between sites with like neighbours, and to about 0.03 electron. A positive imbalance makes Vzz more positive, but uneven p orbitals, which aren't counted, often outweigh it."]}, "run_times": {"this_property": ["Our DFT code, r²SCAN single point with electric field gradients, 2 runs (15 atoms): 19 s (500 k-points) and 29 s (686 k-points) on 4 vCPUs (AMD EPYC).", "Our DFT code, r²SCAN single point (15 atoms, 500 k-points): 27 s on 4 vCPUs (AMD EPYC).", "Together these used 5.0 vCPU-minutes."]}}